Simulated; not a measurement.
{"formula": "SrHfS3", "space_group": "R-3", "property": "effective masses", "method": {"name": "r²SCAN+rVV10 without spin–orbit coupling or phonons, as the bare bands' conductivity masses, averaged over each edge's carriers at 300 K", "program": "The DFT code and BoltzTraP2 26.3.1", "known_error": "In our tests against HSE06 with spin–orbit coupling, r²SCAN's mean masses were 8% off for the electrons of 12 semiconductors and 13% off for the holes of nine, which were mostly too light."}, "notes": ["A carrier's mass is the harmonic mean over directions.", "The distance to the next band is the least at one k-point, among the states within 0.1 eV of the edge.", "Coordinates of k are in the reciprocal axes of the conventional cell.", "The remaining notes are on the crystal's structure and ground state.", "The gap in r²SCAN+rVV10 is typically 20 to 30% too narrow, by our tests."], "caution": "The crystal's structure or ground state is in some doubt; see the notes after the results.", "values": {"electron_mass_mₑ": 1.1, "electron_masses_by_direction_mₑ": {"in the ab plane": 1.5, "along c": 0.78}, "electron_density_of_states_mass_mₑ": 4.1, "effective_density_of_conduction_states_at_300_K_per_cm3": 2.1e+20, "conduction_bottom_at": "near k = (0.05, 0.3, 0.01)", "distance_to_the_next_conduction_band_eV": 0.31, "hole_mass_mₑ": 0.93, "hole_masses_by_direction_mₑ": {"in the ab plane": 1.5, "along c": 0.53}, "hole_density_of_states_mass_mₑ": 1.3, "effective_density_of_valence_states_at_300_K_per_cm3": 3.9e+19, "valence_top_at": "Γ", "distance_to_the_next_valence_band_eV": 0.08}, "structure": {"cell": {"a": 6.753, "c": 19.009}, "sites": [["Sr", "6c", 0, 0, 0.1353], ["Hf", "6c", 0, 0, 0.3394], ["S", "18f", 0.0089, 0.4043, 0.9215]], "relaxed_in": "r²SCAN+rVV10", "starting_structure": "a calculated one from the Alexandria database"}, "ground_state": {"method": "r²SCAN+rVV10", "program": "dft", "energy_above_hull_meV_per_atom": 65, "magnetic_order": "none"}, "notes_on_the_results": {"notes": ["The remaining notes are on the crystal's structure and ground state.", "The crystal lies 65 meV per atom above another structure of this formula, one from OQMD in space group Pnma."]}, "run_times": {"this_property": ["r²SCAN+rVV10 single point with band energies, 2 runs (10 atoms, 50 k-points): 8 s (bands at 1 k-point) and 12 s (bands at 40 k-points) on 4 vCPUs (AMD EPYC).", "r²SCAN+rVV10 single point with band energies, 5 runs (10 atoms, 50 k-points): from 9 s (bands at 64 k-points) to 18 s (bands at 320 k-points) on 16 vCPUs (AMD EPYC), summing to 66 s.", "BoltzTraP2, band interpolation and Boltzmann transport (10 atoms, 5 bands, 599 irreducible k-points): 26 s on 4 vCPUs (AMD EPYC).", "Together these used 21 vCPU-minutes."]}}